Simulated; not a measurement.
{"formula": "Fr2KTlBr6", "space_group": "Fm-3m", "property": "electric field gradients and quadrupole couplings", "method": {"name": "r²SCAN+rVV10", "program": "dft", "known_error": "In our tests on 74 crystals, 83 quadrupole couplings of various elements lay typically 10% from the measured ones, and within 25% four times in five, though small ones can be far off."}, "notes": ["The gradients are for atoms at rest. Vzz is the tensor's principal value of largest size. A coupling is the size of eQVzz/h, for the isotope's tabulated quadrupole moment Q (Stone, IAEA, INDC(NDS)-0833, 2021).", "Spin–orbit coupling is left out, which can move the gradients at and beside Tl. In our tests it moved some heavy elements' by next to nothing, and Bi's in Bi₂Se₃ by over half.", "The remaining notes are on the crystal's structure and ground state.", "Nearly all the compounds of Fr from which the hull is built are copies of like elements' compounds, so a missing competing phase is likelier than usual.", "The gap of a halide in r²SCAN+rVV10 is typically 25 to 35% too narrow, by our tests."], "values": {"sites": {"Fr": {"Vzz_1e21_V_per_m2": 0.0}, "K": {"Vzz_1e21_V_per_m2": 0.0}, "Tl": {"Vzz_1e21_V_per_m2": 0.0}, "Br": {"Vzz_1e21_V_per_m2": 26.7, "asymmetry": 0.0, "Vzz_axis": "along ⟨100⟩ (along its bonds to K and Tl)", "isotope": "79Br", "quadrupole_coupling_size_MHz": 199, "highest_NQR_line_MHz": 99.5}}}, "structure": {"cell": {"a": 11.584}, "sites": [["Fr", "8c", 0.25, 0.25, 0.25], ["K", "4a", 0, 0, 0], ["Tl", "4b", 0.5, 0.5, 0.5], ["Br", "24e", 0.264, 0, 0]], "relaxed_in": "r²SCAN+rVV10", "starting_structure": "a guess, made by putting other elements into another crystal's structure, with its cell estimated from like compounds, by learned potentials and a fit to DFT's volumes"}, "ground_state": {"method": "r²SCAN+rVV10", "program": "dft", "energy_above_hull_meV_per_atom": 21, "magnetic_order": "none"}, "notes_on_the_results": {"notes": ["Among the atoms of Br, Vzz lies along 3 different directions.", "By Löwdin's projections, Br's p orbital along the axis of Vzz holds 1.66 electrons, and the two across it 1.94 each on average. These counts move charge from anions to cations, so they compare only between sites with like neighbours, and to about 0.03 electron. In our tests such counts followed large changes of a gradient, but not always those of about 10%."]}, "run_times": {"this_property": ["r²SCAN+rVV10 single point with electric field gradients (10 atoms, 5×5×5 k-mesh): 40 s on 4 vCPUs (Intel Xeon).", "r²SCAN+rVV10 single point (10 atoms, 5×5×5 k-mesh): 38 s on 4 vCPUs (Intel Xeon).", "Together these used 5.2 vCPU-minutes."]}}